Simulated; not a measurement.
{"formula": "SrAu5Zn2", "space_group": "Immm", "property": "relaxed structure and formation energy", "method": {"name": "r²SCAN", "program": "dft", "known_error": "On alloys and other crystals with few anions or none in our tests, it missed measured formation enthalpies by 0.05 eV per atom and volumes by 1.5% on average. Its competing phases and elements may have used any of our builds. Put on one zero, their energies agreed within 0.13 meV per atom in nine of ten, but about one magnetic run in fifty ended in another state."}, "notes": ["A learned potential took the relaxation's first steps, and DFT finished it. No distortion of lower symmetry was looked for, except any that an order of spins or orbitals brings, so the crystal may be unstable against one.", "The values with spin–orbit coupling rest on a further run, with no atom moved. All the others leave it out.", "The hull is built from a list of measured and predicted phases of these elements, in the same method. Most of those were relaxed by a learned potential and then loosely by DFT, which in a few left the potential's cell as it was.", "In our tests the cohesive energies of 22 transition metals missed by 0.4 eV per atom on average, and a compound carries its elements' errors in proportion.", "The states at the Fermi level are averaged over about 0.1 eV.", "A label such as Au1 counts that element's sites, in the structure's order.", "The formation energy is relative to fcc Sr (ferromagnetic in r²SCAN, unlike the real metal; the moments lower that metal by about 8 meV per Sr atom), fcc Au and hcp Zn.", "Our list of phases has no other structure of this formula, so none was compared."], "structure": {"cell": {"a": 4.189, "b": 7.26, "c": 10.549}, "sites": [["Sr", "2a", 0, 0, 0], ["Au", "2d", 0.5, 0, 0.5], ["Au", "8l", 0, 0.199, 0.3599], ["Zn", "4j", 0.5, 0, 0.2562]], "relaxed_in": "r²SCAN", "before_relaxation": {"source": "a calculated one from the Alexandria database", "space_group": "Immm", "cell": {"a": 4.164, "b": 7.395, "c": 10.743}, "sites": [["Sr", "2a", 0, 0, 0], ["Au", "2d", 0.5, 0, 0.5], ["Au", "8l", 0, 0.1989, 0.3599], ["Zn", "4j", 0.5, 0, 0.2551]]}}, "values": {"formation_energy_eV_per_atom": -0.381, "energy_above_hull_meV_per_atom": 74, "cohesive_energy_eV_per_atom": 3.11, "band_gap_eV": 0.0, "states_at_fermi_level_per_eV_per_atom": 0.33, "unenhanced_sommerfeld_coefficient_mJ_per_K2_per_mol_of_atoms": 0.77, "density_g_per_cm3": 12.46, "volume_Å3_per_atom": 20.05, "magnetic_order": "none", "formation_energy_with_spin_orbit_eV_per_atom": -0.378, "band_gap_with_spin_orbit_eV": 0.0, "states_at_fermi_level_with_spin_orbit_per_eV_per_atom": 0.35, "dimensions_of_bonding": 3, "is_polar": false, "nearest_neighbours_Å": {"Au–Zn": 2.51, "Sr–Au": 3.37}, "neighbours": {"Sr": "10 Au (8 at 3.37 and 2 at 3.63 Å) and 4 Zn at 3.42 Å", "Au1": "2 Zn at 2.57 Å (180° apart), 8 Au at 2.94 Å and 2 Sr at 3.63 Å [cuboctahedron]", "Au2": "3 Zn (1 at 2.51 and 2 at 2.77 Å), 6 Au at 2.89 to 3.21 Å and 2 Sr at 3.37 Å", "Zn": "7 Au (2 at 2.51, 1 at 2.57 and 4 at 2.77 Å) and 2 Sr at 3.42 Å"}, "lowest_mixture_of_other_formulas": [{"formula": "SrAu8Zn4", "space_group": "I4/mmm", "share_of_atoms": 0.52, "formation_energy_eV_per_atom": -0.359, "structure_is_from": "Alexandria"}, {"formula": "Sr2Au6Zn3", "space_group": "R-3c", "share_of_atoms": 0.33, "formation_energy_eV_per_atom": -0.593, "structure_is_from": "the Materials Project"}, {"formula": "SrAu5", "space_group": "P6/mmm", "share_of_atoms": 0.15, "formation_energy_eV_per_atom": -0.482, "structure_is_from": "the Materials Project"}], "energy_above_that_mixture_meV_per_atom": 74}, "notes_on_the_results": {"notes": ["No lower state came from starting with parallel spins."]}, "run_times": {"relaxation_and_ground_state": ["The learned potential PET-MAD, first guess at the structure, which DFT may not use (8 atoms): 11 s on 4 vCPUs (Intel Xeon).", "r²SCAN single point, 5 runs (8 atoms): from 16 s (72 k-points, spin-polarised) to 36 s (540 k-points) on 4 vCPUs (Intel Xeon), summing to 2.1 min.", "r²SCAN relaxation, 2 runs (8 atoms): 17 s (288 k-points, 6 steps) and 31 s (540 k-points, 5 steps) on 16 vCPUs (Intel Xeon).", "r²SCAN single point with band energies (8 atoms, 288 k-points, bands at 244 k-points): 21 s on 16 vCPUs (Intel Xeon).", "r²SCAN single point with density of states (8 atoms, 135 k-points, 1,080-point k-mesh for the density of states): 13 s on 16 vCPUs (Intel Xeon).", "r²SCAN+SOC single point with density of states (8 atoms, 135 k-points, 1,080-point k-mesh for the density of states): 38 s on 16 vCPUs (Intel Xeon).", "Together these used 41 vCPU-minutes."]}}